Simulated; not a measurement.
{"formula": "BaBi2SnS6", "space_group": "R3", "property": "band gap under pressure", "method": {"name": "r²SCAN+rVV10, from cells of slightly less and more volume with the shape and atoms relaxed, at 0 K", "program": "dft", "known_error": "In our tests of r²SCAN on nine mostly stiff crystals without moments, the gap's dE/d ln V was on average 1.0 eV from the measured one and its dE/dP 7 meV per GPa, though a soft crystal's error per GPa can be many times that."}, "notes": ["The slopes leave out spin–orbit coupling, which can change them.", "The remaining notes are on the crystal's structure and ground state.", "Without spin–orbit coupling, the gap in r²SCAN+rVV10 of a compound of Pb, Bi or Po can be far wider than the real one, as it is in PbTe and Bi₂Te₃.", "With spin–orbit coupling a gap in r²SCAN+rVV10 is usually too narrow, so it needn't be nearer the real one than the gap without."], "caution": "Some of these results are doubtful; see the notes after them.", "values": {"gap_slope_with_pressure_meV_per_GPa": -3.1, "gap_slope_with_log_volume_eV": 0.18, "least_direct_gap_slope_with_log_volume_eV": -0.79, "hydrostatic_bulk_modulus_GPa": 55.9}, "structure": {"cell": {"a": 7.082, "c": 18.831}, "sites": [["Ba", "3a", 0, 0, 0], ["Bi", "3a", 0, 0, 0.2113], ["Bi", "3a", 0, 0, 0.7272], ["Sn", "3a", 0, 0, 0.5274], ["S", "9b", 0.0311, 0.3449, 0.1231], ["S", "9b", 0.0894, 0.7219, 0.2843]], "relaxed_in": "r²SCAN+rVV10", "starting_structure": "a calculated one from the Alexandria database"}, "ground_state": {"method": "r²SCAN+rVV10", "program": "dft", "energy_above_hull_meV_per_atom": 112, "band_gap_eV": 1.08, "band_gap_with_spin_orbit_eV": 0.8, "magnetic_order": "none"}, "notes_on_the_results": {"notes": ["With 2% less and more volume (steps of 0.02 in ln V), and the shape and atoms relaxed, the pressure changes by +1.15 and −1.09 GPa, which is a bulk modulus of 55.9 GPa. Each 1% of volume changes a by 0.25% and c by 0.51%.", "The r²SCAN+rVV10 gap changes by −4 meV when squeezed and by +3 meV when stretched, so dE/d ln V is 0.18 eV and dE/dP is −3.1 meV per GPa.", "The least direct gap changes by +14 meV when squeezed and by −18 meV when stretched, so its dE/d ln V is −0.79 eV and its dE/dP is 14.1 meV per GPa.", "Its elastic constants didn't settle whether the structure is mechanically stable, and these results are for it with its symmetry kept.", "A slope of under 1 eV in the volume is within the method's error, so even its sign is unsure."]}, "run_times": {"this_property": ["r²SCAN+rVV10 relaxation in a fixed cell, 5 runs (10 atoms, 162 k-points): from 10 s (2 steps) to 26 s (7 steps) on 16 vCPUs (Intel Xeon), summing to 98 s.", "r²SCAN+rVV10 single point with band energies, 3 runs (10 atoms, 50 k-points, bands at 17 k-points): 15 to 17 s each on 4 vCPUs (Intel Xeon), summing to 48 s.", "Together these used 29 vCPU-minutes."]}}